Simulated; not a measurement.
{"formula": "ZnGa7Al4", "space_group": "P-1", "property": "optical response and colour of a metal", "method": {"name": "r²SCAN", "program": "dft", "known_error": "In our tests on 21 metals, its reflectance near 633 nm missed the measured one by 4 percentage points in the median, but by 19 to 28 in copper, TiN and AuAl₂, and in an earlier test by 38 in VN."}, "notes": ["The spectrum is that of independent particles, without local fields or spin–orbit coupling. The free electrons' damping isn't calculated, but taken as 0.1 eV. The transitions between bands are smeared by 0.1 eV, and their lifetimes, which would smooth peaks and dips, are left out.", "A reflectance is a flat surface's at normal incidence, and the colour is that of its mirror reflection in daylight. They and ε are means over polarisations. The film is free-standing and has that mean ε, and the sunlight is AM1.5G. The sphere is far smaller than the wavelength, and a value for a range is a mean over photon energy.", "The lowest plasmon is taken as the first energy at which ε₁ rises through zero with an ε₂ under 2, or under 5 if that zero is sharp. The strongest peak of energy loss can lie far higher. Over 8 eV ε₁ often grazes zero, so the plasmon can be many eV wide, and another zero could have counted. Its energy hasn't been tested against measurement."], "structure": {"cell": {"a": 4.088, "b": 4.929, "c": 11.154, "alpha": 80.86, "beta": 80.34, "gamma": 65.17}, "sites": [["Zn", "1a", 0, 0, 0], ["Ga", "1g", 0, 0.5, 0.5], ["Ga", "2i", 0.0005, 0.2471, 0.7552], ["Ga", "2i", 0.3319, 0.4168, 0.92], ["Ga", "2i", 0.3367, 0.6715, 0.6637], ["Al", "2i", 0.3332, 0.9157, 0.4154], ["Al", "2i", 0.3295, 0.1664, 0.1663]], "relaxed_in": "r²SCAN", "starting_structure": "a calculated one from the Alexandria database"}, "values": {"unscreened_plasma_energy_of_free_electrons_eV": 10.83, "least_unscreened_plasma_energy_over_polarisations_eV": 10.25, "polarisation_of_plasmon_and_onset": "none, as they are those of the mean ε", "lowest_plasmon_eV": 14.39, "interband_onset_eV": null, "reflectance_percent": {"450 nm": 94, "550 nm": 93, "633 nm": 93, "650 nm": 93}, "permittivity_at_633_nm": {"ε1": -63, "ε2": 19}, "interband_ε2": {"0.5 eV": 227, "0.75 eV": 111, "1 eV": 73, "1.25 eV": 54, "1.5 eV": 41, "2 eV": 16, "3 eV": 4.4, "5 eV": 0.88}, "plasmonic_quality_−ε1/ε2_at_633_nm": 3.3, "colour_CIELAB": {"L*": 97, "a*": 0, "b*": 0, "C*": 0}, "sunlight_absorbed_by_an_opaque_piece_percent": 7, "daylight_through_a_10_nm_film_percent": 8, "width_of_hyperbolic_range_eV": 0.0, "absorption_of_a_small_sphere_in_water_um2_per_um3": {"400 to 700 nm": 1.7, "700 to 1350 nm": 0.55}, "mean_interband_ε2_from_800_to_2500_nm": 89}, "ground_state": {"method": "r²SCAN", "program": "dft", "energy_above_hull_meV_per_atom": 111, "magnetic_order": "none"}, "notes_on_the_results": {"notes": ["The free electrons' plasma energy is 10.83 eV (11.3 along a, 10.9 at 44° from c and 10.3 at 49° from c). With the transitions between bands, the lowest plasmon lies at 14.39 eV, where the mean ε₁ rises through zero and ε₂, with the free electrons' part, is 0.09.", "The mean ε₂ of the transitions between bands is already over 1 at 0.3 eV, the lowest energy that is looked at, so no onset is given. A clear window, in which it stays under 1 just above the plasmon, is looked for only where the plasmon lies under 5 eV.", "At 633 nm, depending on the polarisation, the reflectance runs from 91 to 94%, a contrast of 3 points.", "The absorption of a small sphere of it in water has no strong, clear peak between 0.5 and 5 eV, but rises to 16 μm² per μm³ by 5 eV. The sphere's plasmon needs ε₁ near −3.5 and a small ε₂."]}, "run_times": {"this_property": ["r²SCAN single point with independent-particle optics (12 atoms, 324 k-points, 162-point k-mesh for the optics, 121 bands, k·p interpolation between the k-points): 2.3 min on 16 vCPUs (AMD EPYC)."]}}